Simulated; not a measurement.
{"series": "Ions by the loss of F from MF3(OMe2), in the gas", "what_changes": "the central atom, M", "about": "These values are gathered from the members' own records, and the series may have further members that aren't given here. A pair of members is compared in the methods that have both. The methods disagree on it if two put it in opposite orders, each by more than any stated margin, and it's otherwise too close to tell if one is within that margin. Signs are counted likewise. A percentage is null where the mean size is within the margin. Agreement between methods doesn't show that they're right.", "quantities": [{"quantity": "the threshold at 0 K of dissociative attachment, with the electron on what is lost, in eV", "methods_and_checks": ["A threshold is the least energy that an electron has to bring for the parts at rest, with no barrier or resonance calculated, and a negative one means that the step gives out energy. Single points in PySCF, in a triple-zeta basis with diffuse functions (quadruple zeta for CCSD(T)), on ωB97X-D3(BJ) structures, with a shared spin–orbit shift and, unless the value is vertical, zero-point energy. A member may never have been made. Each ion has the lowest form that any start reached. Other isomers weren't searched for, and may lie lower. Thresholds of attachment aren't checked against measurements."], "members": [{"member": "e⁻ + BF3(OMe2) → BF2(OMe2) + F⁻", "ωB97M-V": 4.15, "PBE0-D3(BJ)": 3.97, "r²SCAN-D4": 3.93, "B2GP-PLYP-D3(BJ)": 4.01, "CCSD(T)": 4.11}, {"member": "e⁻ + AlF3(OMe2) → AlF2(OMe2) + F⁻", "ωB97M-V": 3.86, "PBE0-D3(BJ)": 3.63, "r²SCAN-D4": 3.7, "B2GP-PLYP-D3(BJ)": 3.75, "CCSD(T)": 3.85}, {"member": "e⁻ + GaF3(OMe2) → GaF2(OMe2) + F⁻", "ωB97M-V": 2.2, "PBE0-D3(BJ)": 2.18, "r²SCAN-D4": 2.21, "B2GP-PLYP-D3(BJ)": 2.26, "CCSD(T)": 2.38}, {"member": "e⁻ + InF3(OMe2) → InF2(OMe2) + F⁻", "ωB97M-V": 1.38, "PBE0-D3(BJ)": 1.33, "r²SCAN-D4": 1.35, "B2GP-PLYP-D3(BJ)": 1.33, "CCSD(T)": 1.47}], "agreement": {"margin": 0.05, "all methods": {"on_each_member's_sign": {"agree": 4, "disagree": 0}, "on_each_pair's_order": {"agree": 6, "disagree": 0}}, "PBE0-D3(BJ) against ωB97M-V": {"on_each_member's_sign": {"agree": 4, "disagree": 0}, "on_each_pair's_order": {"agree": 6, "disagree": 0}, "mean_difference": -0.12, "mean_absolute_difference_as_percent_of_the_mean_size": 4.1, "mean_absolute_difference_in_changes_between_members_as_percent_of_their_mean_size": 7.6}, "r²SCAN-D4 against ωB97M-V": {"on_each_member's_sign": {"agree": 4, "disagree": 0}, "on_each_pair's_order": {"agree": 6, "disagree": 0}, "mean_difference": -0.1, "mean_absolute_difference_as_percent_of_the_mean_size": 3.6, "mean_absolute_difference_in_changes_between_members_as_percent_of_their_mean_size": 8.2}, "B2GP-PLYP-D3(BJ) against ωB97M-V": {"on_each_member's_sign": {"agree": 4, "disagree": 0}, "on_each_pair's_order": {"agree": 6, "disagree": 0}, "mean_difference": -0.06, "mean_absolute_difference_in_changes_between_members_as_percent_of_their_mean_size": 6.6}, "CCSD(T) against ωB97M-V": {"on_each_member's_sign": {"agree": 4, "disagree": 0}, "on_each_pair's_order": {"agree": 6, "disagree": 0}, "mean_difference": 0.055, "mean_absolute_difference_as_percent_of_the_mean_size": 2.8, "mean_absolute_difference_in_changes_between_members_as_percent_of_their_mean_size": 7.6}}}, {"quantity": "the threshold at 0 K of dissociative ionisation, in eV", "methods_and_checks": ["A threshold is the least energy that an electron has to bring for the parts at rest, with no barrier or resonance calculated, and a negative one means that the step gives out energy. Single points in PySCF, in a triple-zeta basis with diffuse functions (quadruple zeta for CCSD(T)), on ωB97X-D3(BJ) structures, with a shared spin–orbit shift and, unless the value is vertical, zero-point energy. A member may never have been made. Each ion has the lowest form that any start reached. Other isomers weren't searched for, and may lie lower. The check that follows covers only the members that are marked as within it. On 16 measured thresholds of dissociative ionisation (of halomethanes, three hydrides and three carbonyls), ωB97M-V is off by a mean of 0.25 eV (2.1%), which passes the limit of 3% that was set beforehand, as do its trends."], "members": [{"member": "e⁻ + BF3(OMe2) → BF2(OMe2)⁺ + F + 2 e⁻", "ωB97M-V": 12.31, "PBE0-D3(BJ)": 12.23, "r²SCAN-D4": 12.35, "B2GP-PLYP-D3(BJ)": 12.25, "CCSD(T)": 12.38}, {"member": "e⁻ + AlF3(OMe2) → AlF2(OMe2)⁺ + F + 2 e⁻", "ωB97M-V": 13.08, "PBE0-D3(BJ)": 12.99, "r²SCAN-D4": 13.14, "B2GP-PLYP-D3(BJ)": 13.06, "CCSD(T)": 13.18}, {"member": "e⁻ + GaF3(OMe2) → GaF2(OMe2)⁺ + F + 2 e⁻", "ωB97M-V": 12.58, "PBE0-D3(BJ)": 12.47, "r²SCAN-D4": 12.65, "B2GP-PLYP-D3(BJ)": 12.57, "CCSD(T)": 12.69}], "agreement": {"margin": 0.05, "all methods": {"on_each_member's_sign": {"agree": 3, "disagree": 0}, "on_each_pair's_order": {"agree": 3, "disagree": 0}}, "PBE0-D3(BJ) against ωB97M-V": {"on_each_member's_sign": {"agree": 3, "disagree": 0}, "on_each_pair's_order": {"agree": 3, "disagree": 0}, "mean_difference": -0.0933, "mean_absolute_difference_as_percent_of_the_mean_size": 0.7, "mean_absolute_difference_in_changes_between_members_as_percent_of_their_mean_size": 3.9}, "r²SCAN-D4 against ωB97M-V": {"on_each_member's_sign": {"agree": 3, "disagree": 0}, "on_each_pair's_order": {"agree": 3, "disagree": 0}, "mean_difference": 0.0567, "mean_absolute_difference_as_percent_of_the_mean_size": 0.4, "mean_absolute_difference_in_changes_between_members_as_percent_of_their_mean_size": 3.9}, "B2GP-PLYP-D3(BJ) against ωB97M-V": {"on_each_member's_sign": {"agree": 3, "disagree": 0}, "on_each_pair's_order": {"agree": 3, "disagree": 0}, "mean_difference": -0.03, "mean_absolute_difference_as_percent_of_the_mean_size": 0.2, "mean_absolute_difference_in_changes_between_members_as_percent_of_their_mean_size": 6.5}, "CCSD(T) against ωB97M-V": {"on_each_member's_sign": {"agree": 3, "disagree": 0}, "on_each_pair's_order": {"agree": 3, "disagree": 0}, "mean_difference": 0.0933, "mean_absolute_difference_as_percent_of_the_mean_size": 0.7, "mean_absolute_difference_in_changes_between_members_as_percent_of_their_mean_size": 5.2}}}, {"quantity": "the threshold at 0 K of dissociative attachment, with the electron on what remains, in eV", "methods_and_checks": ["A threshold is the least energy that an electron has to bring for the parts at rest, with no barrier or resonance calculated, and a negative one means that the step gives out energy. Single points in PySCF, in a triple-zeta basis with diffuse functions (quadruple zeta for CCSD(T)), on ωB97X-D3(BJ) structures, with a shared spin–orbit shift and, unless the value is vertical, zero-point energy. A member may never have been made. Each ion has the lowest form that any start reached. Other isomers weren't searched for, and may lie lower. Thresholds of attachment aren't checked against measurements."], "members": [{"member": "e⁻ + BF3(OMe2) → BF2(OMe2)⁻ (as loosely held pieces) + F", "note": "BF2(OMe2)⁻ has 1 stretched or broken B–O bond (4.51 Å). Without the long bond, its pieces are BF2 (Hirshfeld charge -0.86) and C2H6O (Hirshfeld charge -0.14). So this value isn't comparable with an intact ion's.", "ωB97M-V": 6.46, "PBE0-D3(BJ)": 6.45, "r²SCAN-D4": 6.63, "B2GP-PLYP-D3(BJ)": 6.58, "CCSD(T)": 6.54}, {"member": "e⁻ + AlF3(OMe2) → AlF2(OMe2)⁻ (as loosely held pieces) + F", "note": "AlF2(OMe2)⁻ has 1 stretched or broken Al–O bond (5.10 Å). Without the long bond, its pieces are AlF2 (Hirshfeld charge -0.92) and C2H6O (Hirshfeld charge -0.08). So this value isn't comparable with an intact ion's.", "ωB97M-V": 5.82, "PBE0-D3(BJ)": 5.68, "r²SCAN-D4": 5.99, "B2GP-PLYP-D3(BJ)": 5.99, "CCSD(T)": 5.98}, {"member": "e⁻ + GaF3(OMe2) → GaF2(OMe2)⁻ (as loosely held pieces) + F", "note": "GaF2(OMe2)⁻ has 1 stretched or broken Ga–O bond (4.91 Å). Without the long bond, its pieces are GaF2 (Hirshfeld charge -0.89) and C2H6O (Hirshfeld charge -0.12). So this value isn't comparable with an intact ion's."}]}]}